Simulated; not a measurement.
{"formula": "Rb3Y3NbS8", "space_group": "R-3m", "property": "magnetic ground state among collinear orders", "method": {"name": "r²SCAN+rVV10", "program": "dft", "known_error": "On insulators without a U in our tests, it told rightly whether a magnet has a net moment or is an antiferromagnet in 124 of 135, missed measured ordered moments by 0.4 μB on average, and gave an order to 9 of 22 that really have none. Its competing phases and elements may have used any of our builds. Put on one zero, their energies agreed within 0.13 meV per atom in nine of ten, but about one magnetic run in fifty ended in another state."}, "notes": ["The moments are spins alone, and a site's is that within a sphere whose radius is about 0.4 of its atom's shortest bond.", "Without a U, the gap in r²SCAN+rVV10 of a compound with moments on an open d shell can be several times too narrow.", "The nearest spins form triangles, whose three spins can't all be opposed. So a non-collinear order, which this search leaves out, may be lower."], "caution": "Some of these results are doubtful; see the notes after them.", "structure": {"cell": {"a": 7.849, "c": 23.24}, "sites": [["Rb", "9d", 0.5, 0, 0.5], ["Y", "9e", 0.5, 0, 0], ["Nb", "3a", 0, 0, 0], ["S", "6c", 0, 0, 0.2684], ["S", "18h", 0.1558, 0.8442, 0.0612]], "relaxed_in": "r²SCAN+rVV10", "starting_structure": "a calculated one from the Alexandria database"}, "values": {"magnetic_order": "antiferromagnetic", "kind_of_order_is_decided_in_this_method": false, "net_moment_μB_per_formula_unit": 0.0, "site_moments_μB": {"Nb": [0.62, -0.62]}, "list_of_orders": [{"order": "the ground state's order (spins opposed in 2/3 of the Nb–Nb pairs at 7.85 Å and 1/3 at 8.97 Å)", "energy_meV_per_magnetic_atom": -1.0}, {"order": "spins opposed in 2/3 of the Nb–Nb pairs at 7.85 Å and 2/3 at 8.97 Å", "energy_meV_per_magnetic_atom": -0.8}, {"order": "parallel spins", "energy_meV_per_magnetic_atom": 0}, {"order": "spins opposed in none of the Nb–Nb pairs at 7.85 Å and all at 8.97 Å", "energy_meV_per_magnetic_atom": 0.6}]}, "ground_state": {"method": "r²SCAN+rVV10", "program": "dft", "energy_above_hull_meV_per_atom": 68}, "notes_on_the_results": {"notes": ["By their coarse meshes of k-points, the list's energies can be several meV off.", "The magnetic order is undecided, since the lowest states are too close to rank with confidence. One of them has a net moment of 1.0 μB per formula unit, and the values are for another. Spins are opposed in 2/3 of the Nb–Nb pairs at 7.85 Å and in 1/3 at 8.97 Å. The spins form alternating (101) layers, 6.5 Å apart. With its spins parallel, the net moment is 1.00 μB per formula unit, which counts the spin outside the spheres too. The spins lie 7.8 Å or more apart and hardly couple, so they would be paramagnetic at all but the lowest temperatures.", "This is the lowest state found from five collinear starts. The list's distances and energies, per Nb, are from rougher runs with fewer k-points, on the structure relaxed from parallel spins. With the full k-points, and relaxed only where that promised a gain, this state lies 0.9 meV per Nb below parallel spins. Relaxing this order promised next to no gain, so its structure is the one to which the parallel start relaxed. The gap depends on the order: in r²SCAN+rVV10 and on the same k-points, another state, with a net moment of 1.0 μB per formula unit, has a gap that is 0.09 eV narrower. The list leaves out the state without moments, which lies at +227."]}}